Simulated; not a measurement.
{"formula": "Rb2SnI2Br2", "space_group": "I4/mmm", "property": "spin–orbit splittings at the band edges", "method": {"name": "r²SCAN with spin–orbit coupling", "program": "dft", "known_error": "In our tests on 11 semiconductors with no atom heavier than tellurium, r²SCAN's split-off energies were typically 5% under the measured ones (in Carrier and Wei, arXiv:cond-mat/0403409), while its gaps are usually too narrow, and its spin splittings have had only one test against measurement (Sakano et al., arXiv:1205.3005)."}, "notes": ["The bands, and so the gap, were made self-consistent with spin–orbit coupling, with no atom moved.", "The crystal has an inversion, which with time reversal keeps every level twofold, so no band's spins are split.", "Coordinates of k are in the reciprocal axes of the conventional cell.", "The remaining notes are on the crystal's structure and ground state.", "The gap of a halide in r²SCAN+rVV10 is typically 25 to 35% too narrow, by our tests.", "With spin–orbit coupling a gap in r²SCAN+rVV10 is usually too narrow, so it needn't be nearer the real one than the gap without."], "structure": {"cell": {"a": 5.711, "c": 18.327}, "sites": [["Rb", "4e", 0, 0, 0.3683], ["Sn", "2a", 0, 0, 0], ["I", "4e", 0, 0, 0.1713], ["Br", "4c", 0, 0.5, 0]], "relaxed_in": "r²SCAN+rVV10", "starting_structure": "a calculated one from the Open Quantum Materials Database"}, "values": {"r²SCAN_gap_without_the_coupling_eV": 1.19, "r²SCAN_gap_with_the_coupling_eV": 1.01, "valence_top_at": "zone-boundary point k = (0.5, 0.5, 0)", "conduction_bottom_at": "zone-boundary point k = (0.5, 0.5, 0)", "valence_spin_splitting_meV": 0, "valence_spin_splitting_coefficient_α_eV_Å": 0, "conduction_spin_splitting_meV": 0, "conduction_spin_splitting_coefficient_α_eV_Å": 0}, "ground_state": {"method": "r²SCAN+rVV10", "program": "dft", "energy_above_hull_meV_per_atom": 33, "magnetic_order": "none"}, "notes_on_the_results": {"notes": ["Without the coupling, neither edge is a threefold level that lies clear of the other bands, so no split-off energy is given."]}, "run_times": {"this_property": ["r²SCAN single point, 2 runs (7 atoms): 8 s (32 k-points) and 19 s (147 k-points) on 4 vCPUs (Intel Xeon).", "r²SCAN single point with band energies, 3 runs (7 atoms, 32 k-points): from 8 s (bands at 8 k-points) to 16 s (bands at 14 k-points) on 4 vCPUs (Intel Xeon), summing to 38 s.", "r²SCAN+SOC single point with band energies (7 atoms, 32 k-points, with a search for the band edges over many further k-points): 16 s on 16 vCPUs (Intel Xeon).", "Together these used 8.6 vCPU-minutes."]}}